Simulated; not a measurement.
{"formula": "NpRh3Zn2", "space_group": "P-3m1", "property": "Mössbauer parameters", "of": {"nucleus": "237Np"}, "method": {"name": "r²SCAN", "program": "dft", "known_error": "In our tests its isomer shifts missed 6 measured ones by 6 mm/s on average, of a range of 92."}, "notes": ["The parameters are for atoms at rest. They are calculated with harder PAW data than usual. Velocities are for the γ ray of 59.54 keV. The coupling is eQVzz, for the ground level's tabulated quadrupole moment Q of +3886 mb (Stone, IAEA, INDC(NDS)-0833, 2021).", "The isomer shift is against NpAl₂, from the density at the nucleus by a straight line that is fitted to the measured shifts of 6 sites. So few sites, of which only one is in a metal, make the known error itself unsure. The one of Np(VI) was missed by 16 mm/s when it was left out of the fit. We haven't compared this nucleus's calculated couplings with measured ones.", "Spin–orbit coupling is left out, which can move the gradients at and beside Np. In our tests it moved some heavy elements' by next to nothing, and Bi's in Bi₂Se₃ by over half.", "The gradients are those of the magnetic state, whose order, uneven filling of the orbitals or slight distortion can give a site a gradient or an asymmetry that the structure's symmetry forbids.", "The remaining notes are on the crystal's structure and ground state.", "A partly filled 5f shell has several states in r²SCAN, and a calculation can end in one that is up to 0.1 eV per atom above the lowest, with another gap and another ranking of the magnetic orders. In our tests, r²SCAN's volumes for metals with moments on uranium, plutonium or americium ran from 6% too small to 15% too large.", "The ground state's moments on neptunium are the spins alone, without the orbital moments that spin–orbit coupling brings. The real moments on neptunium, and their order, may be quite different, and in many such metals they vanish.", "DFT can miss strong correlation in the 5f bands of neptunium, so the real states at the Fermi level may be quite different.", "r²SCAN can give a metal moments that are too large, or that the real one lacks, and can choose the wrong order."], "caution": "The crystal's structure or ground state is in some doubt; see the notes after the results.", "structure": {"cell": {"a": 4.437, "c": 5.437}, "sites": [["Np", "1a", 0, 0, 0], ["Rh", "1b", 0, 0, 0.5], ["Rh", "2d", "1/3", "2/3", 0.1925], ["Zn", "2d", "1/3", "2/3", 0.6616]], "relaxed_in": "r²SCAN", "starting_structure": "a calculated one from the Alexandria database"}, "values": {"sites": {"Np": {"isomer_shift_mm_per_s": -31, "quadrupole_coupling_mm_per_s": null}}}, "ground_state": {"method": "r²SCAN", "program": "dft", "energy_above_hull_meV_per_atom": 0, "magnetic_order": "ferromagnetic"}, "notes_on_the_results": {"notes": ["At Np the calculation gives a quadrupole coupling eQVzz of +30.79 mm/s, from Vzz = +15.7 along c (towards a neighbouring Rh) and η = 0, with Vzz in 10²¹ V/m².", "No quadrupole coupling is given as a value, since the f shell may be partly filled, and this calculation can't be relied on for which of its orbitals are filled.", "No hyperfine field is given, since at Np it usually comes mostly from the 5f electrons' orbital moment, which needs spin–orbit coupling.", "The remaining notes are on the crystal's structure and ground state.", "Spin–orbit coupling takes the ground state's density of states at the Fermi level from 0.48 to 0.73 per eV per atom. So large a change may come from a sharp peak, and is then unreliable."]}, "run_times": {"this_property": ["r²SCAN single point with electric field gradients, 2 runs (6 atoms, spin-polarised, 800 eV cutoff): 78 s (4,500 k-points) and 1.8 min (2,304 k-points) on 16 vCPUs."]}}